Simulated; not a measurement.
{"material": "amorphous Si₇₁Ge₁₅Al₁₄ oxide", "nominal_atomic_percent": {"Al": 4.78, "Ge": 5.12, "O": 65.87, "Si": 24.23}, "how_its_cells_were_made": "The learned potential PET-MAD-S 1.6 cooled 6 melts of about 99 atoms (starting temperature 3900 to 4400 K) at 86 to 97 K/ps, with its pressure corrected to DFT's, to 45% of their starting temperature, and then to 300 K in a few ps. VASP, in r²SCAN+rVV10 without spin, then relaxed each glass's atoms and volume at 0 K. Springs kept the hot anions from pairing. So fast a quench leaves more disorder than a real glass has, and the composition may really crystallise or unmix.", "cell": "Number 6 of 6. One cell's values scatter about the glass's.", "atoms_in_the_cell": {"Al": 4, "Ge": 6, "O": 66, "Si": 24}, "structure": {"method": "A learned potential's quench, last relaxed in r²SCAN+rVV10 by our DFT code.", "cubic_cell_side_angstrom": 11.388, "positions_angstrom": {"Al": [[6.71, 11.1, 2.4], [7.36, 7.82, 6.93], [2.13, 4.95, 3.01], [1.1, 10.6, 3.32]], "Ge": [[0.68, 1.26, 8.85], [11.33, 11.06, 0.11], [0.88, 9.28, 8.24], [10.14, 3.52, 0.1], [7.11, 7.27, 10.19], [1.68, 4.61, 11.12]], "O": [[4.66, 3.57, 1.78], [1.85, 6.57, 3.92], [3.91, 8.65, 1.19], [10.87, 6.75, 8.34], [6.18, 6.78, 6.16], [2.64, 10.22, 2.75], [9.99, 10.09, 11.09], [7.47, 10.44, 10.12], [7.86, 11.36, 3.68], [9.05, 0.1, 8.35], [11.14, 6.8, 2.71], [3.93, 5.52, 3.33], [5.48, 7.87, 10.54], [8.33, 8.24, 10.99], [9.23, 0.76, 5.82], [5.87, 1.2, 1.93], [11.18, 1.3, 7.4], [6.41, 0.32, 8.09], [7.8, 10.36, 1.27], [8.8, 6.82, 1.92], [5.83, 0.45, 5.63], [2.3, 8.82, 7.38], [7.67, 1.71, 9.89], [6.33, 7.72, 1.61], [3.52, 9.63, 9.59], [9.82, 1.75, 3.53], [1.75, 5.14, 1.36], [0.7, 8.49, 9.78], [3.61, 6.44, 5.85], [4.45, 10.25, 7.19], [5.35, 10.14, 2.88], [1.46, 10.96, 8.83], [8.98, 7.49, 6.44], [6.92, 9.5, 6.69], [1.47, 5.95, 10.0], [9.76, 2.01, 0.9], [11.34, 7.06, 5.56], [7.49, 2.35, 4.75], [1.6, 10.49, 0.01], [7.38, 7.13, 8.55], [6.88, 3.97, 8.71], [9.06, 3.9, 10.19], [6.55, 5.31, 2.41], [5.7, 2.97, 6.54], [3.28, 0.87, 10.31], [4.6, 2.68, 8.88], [4.51, 7.67, 8.01], [4.73, 5.09, 7.77], [3.04, 3.57, 10.76], [11.19, 11.35, 1.9], [10.92, 9.12, 7.21], [10.74, 6.77, 11.29], [0.64, 2.38, 2.09], [3.97, 8.21, 3.82], [0.48, 9.06, 3.89], [1.22, 0.79, 4.05], [1.99, 3.51, 3.91], [11.27, 1.05, 10.38], [7.27, 5.89, 11.31], [4.49, 6.07, 0.87], [0.31, 3.6, 10.72], [10.13, 4.69, 1.39], [8.96, 2.64, 7.8], [4.94, 2.43, 4.13], [1.99, 2.35, 8.66], [3.17, 1.62, 2.42]], "Si": [[0.17, 6.93, 9.86], [3.47, 6.81, 4.32], [10.47, 7.53, 6.9], [5.99, 2.03, 5.28], [4.99, 5.09, 2.06], [5.0, 7.62, 0.66], [4.83, 6.48, 6.95], [5.48, 3.68, 7.96], [0.39, 7.48, 4.05], [8.56, 1.17, 4.4], [9.56, 1.22, 7.3], [4.72, 2.1, 2.54], [3.77, 9.08, 8.05], [7.63, 0.28, 9.13], [8.37, 9.81, 11.31], [3.27, 2.4, 9.68], [8.14, 3.07, 9.15], [10.64, 1.57, 2.19], [5.96, 10.76, 6.84], [3.99, 9.4, 2.66], [2.6, 10.81, 10.16], [1.82, 2.05, 3.22], [10.25, 6.31, 1.42], [7.32, 6.43, 1.48]]}}, "density": {"method": "The volume that VASP's r²SCAN+rVV10 gave after the learned potential's quench.", "known_error": "It was 4% from the measured density (root mean square) in 45 oxide glasses and dense films.", "g_per_cm3": 2.56}, "thermal_conductivity": {"method": "Calculated by the harmonic theory of Allen and Feldman, in r²SCAN+rVV10 without spin, by our plane-wave PAW DFT code. That relaxed the cell's atoms again at its volume, to 0.003 eV/Å, and found its force constants by perturbation theory, at 500 eV and Γ. They were interpolated to 4×4×4 wavevectors, with the long-ranged forces of the Born charges. A mode's diffusivity sums its couplings to the others by the heat flux, and we gave that sum's delta function a Gaussian's standard deviation of 1.4 meV, which is four spacings of the lower half of the modes. The modes have Bose–Einstein statistics, and the structure is frozen at every temperature. Anharmonicity, the long free paths of sound waves, any electrons' heat and a film's interfaces are left out.", "known_error": "It usually reads low, and it failed its check on films. For about 55 bulk oxide glasses at room temperature, it gave a median 0.8 of the measured value, and 0.65 to 1.1 for eight in ten. About a quarter of those were measured as diffusivities, which we multiplied by our own heat capacities. For 19 oxide and nitride films the median was 0.8 too, but that range was 0.5 to 1.6, and it predicted the changes between one laboratory's films no better than assuming none. In–Zn and In–Ga–Zn oxides read 0.45 to 0.75, and no oxide of Hf or Zr could be checked. Other temperatures are nearly unchecked, and the cold values can be much lower still, as Si₃N₄'s was at 100 K.", "at_300_k_w_per_m_k": 0.79, "along_x_y_and_z_at_300_k_w_per_m_k": [0.854, 0.789, 0.729], "by_temperature_w_per_m_k": {"100 K": 0.418, "150 K": 0.567, "200 K": 0.666, "250 K": 0.737, "300 K": 0.79, "400 K": 0.863, "500 K": 0.909, "600 K": 0.939}}, "dielectric_response": {"method": "Perturbation theory in r²SCAN+rVV10 by our DFT code, on a shifted 2×2×2 mesh, with the ions' part from the harmonic modes at Γ. One soft mode can dominate that part in a cell.", "known_error": "These weren't themselves checked against measurements. In 356 oxide cells both constants were a median 2% above those of a method in VASP, whose static constant erred by about 25% against measured oxides. That one was 1.6 to 1.8 times too high for five of nine films with much La or Zr, and only 0.4 to 0.6 of the four highest measured constants, those of Nb₂O₅, SrTa₂O₆, LaLuO₃ and a bismuth borate.", "electronic_dielectric_constant": 2.27, "static_dielectric_constant": 4.35, "mean_born_charges_e": {"Al": 2.74, "Ge": 3.08, "O": -1.6, "Si": 3.18}}, "run_times": ["r²SCAN+rVV10 relaxation, perturbation theory with a field and Allen–Feldman sums in our DFT code (100 atoms): 437 s on 16 vCPUs (AMD EPYC)."]}